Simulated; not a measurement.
{"formula": "CaIrO3", "space_group": "Cmcm", "property": "plasma frequency and Fermi velocity", "method": {"name": "r²SCAN", "program": "The DFT code and BoltzTraP2 26.3.1", "known_error": "In our tests on 28 metals, its plasma frequencies missed the measured ones by 13% in the median and were mostly too high, most of all in the magnets Fe and FeSn, at 1.7 and 2.6 times the measured."}, "notes": ["BoltzTraP2 interpolated the bands from 1131 irreducible k-points. The sums over the Fermi surface are at 300 K, without spin–orbit coupling. The plasma frequency is Drude's, unscreened. All electrons are taken to have one mean free path λ, which isn't calculated. Correlations that make electrons heavier are left out.", "These are the figures of the magnetic order that is given, and can change much with that order.", "The remaining notes are on the crystal's structure and ground state.", "Without a U, r²SCAN can turn an insulating oxide or halide with moments into a metal.", "The magnetic orders were compared without spin–orbit coupling, which is strong on Ir, and can change which is lowest.", "r²SCAN can give a metal moments that are too large, or that the real one lacks, and can choose the wrong order."], "caution": "Some of these results are doubtful; see the notes after them.", "values": {"plasma_frequency_eV": 1.52, "rms_fermi_velocity_1e5_m_per_s": 2.08, "resistivity_times_mean_free_path_1e-16_ohm_m2": 44.5, "lowest_plasma_frequency_eV": 0.14, "highest_plasma_frequency_eV": 2.54, "resistivity_times_mean_free_path_along_best_axis_1e-16_ohm_m2": 16.0, "resistivity_times_mean_free_path_along_worst_axis_1e-16_ohm_m2": null}, "structure": {"cell": {"a": 3.17, "b": 9.777, "c": 7.288}, "sites": [["Ca", "4c", 0, 0.2483, 0.25], ["Ir", "4a", 0, 0, 0], ["O", "4c", 0, 0.9217, 0.25], ["O", "8f", 0, 0.3745, 0.5506]], "relaxed_in": "r²SCAN", "starting_structure": "a measured one from the Crystallography Open Database"}, "ground_state": {"method": "r²SCAN", "program": "dft", "energy_above_hull_meV_per_atom": 0, "magnetic_order": "antiferromagnetic", "kind_of_order_is_decided_in_this_method": false}, "notes_on_the_results": {"notes": ["The plasma frequency is 2.54 eV along a, 0.71 along c and 0.14 along b, with a root mean square of 1.52.", "The resistivity times λ is 16.0 × 10⁻¹⁶ Ω m² along a, 204 along c and 4600 along b, with a harmonic mean of 44.5. A product of over 999 isn't given as a value, since it is only rough, and the k-mesh's noise can make it far too low.", "A plasma frequency under 0.2 eV may be mostly the k-mesh's noise.", "Its free electrons move almost only along one direction. Such a metal often opens a gap by a Peierls distortion, which needs a larger cell or less symmetry than the relaxation allows.", "The remaining notes are on the crystal's structure and ground state.", "Learned potentials relaxed some other structures of this formula and put them higher, and DFT didn't calculate them, so one may still be lower.", "The magnetic order is undecided, since the lowest states are too close to rank with confidence.", "Spin–orbit coupling takes the ground state's density of states at the Fermi level from 0.24 to 0.34 per eV per atom."]}, "run_times": {"this_property": ["r²SCAN single point with band energies, 8 runs (20 atoms, 432 k-points, spin-polarised): from 49 s (bands at 90 k-points) to 2.3 min (bands at 320 k-points) on 16 vCPUs (AMD EPYC), summing to 14 min.", "BoltzTraP2, band interpolation and Boltzmann transport, 4 runs (20 atoms, 12 bands): from 5 s (90 irreducible k-points) to 11 s (1,131 irreducible k-points) on 4 vCPUs (AMD EPYC), summing to 27 s.", "Together these used 3.7 vCPU-hours."]}}